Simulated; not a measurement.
{"formula": "Ba2Pd6AgGe", "space_group": "C2/m", "property": "orbital make-up of the electronic states", "method": {"name": "r²SCAN, with Löwdin's projections of the states", "program": "our DFT code", "known_error": "In our tests on 61 crystals, our DFT code and VASP agreed within 0.05 eV on a centre and 1 point on a share nine times in ten, but another choice of orbitals often changes a share by 10 to 60% of itself, and typically moves a centre by 0.1 eV, or by 0.3 for an early metal's d and 0.7 for a metal's p."}, "notes": ["Our DFT code projects the states on free atoms' orbitals, made orthogonal by Löwdin's method, and our own script averages over energy, so counts and shares are approximate.", "A shell's centre is the mean energy of the middle 80% of its filled states, over all its element's atoms, and its marks are the means around their 10% and 90% points. Its count includes its share of the bonds, so a formally empty shell has one too.", "Energies are from the Fermi level, and states are counted down to −12 eV, or −17 for Ba 5p, Ge 4s and Ge 4p. A shell may have gaps between its marks, so its centre is a mean and needn't be a level. Weight in a distant band can pull a mark far out, and the centre too.", "Densities of states are of both spins, and are converged to about 5%, except beside narrow peaks and in dips. Those at the Fermi level are averaged over about 0.1 eV, so beside a steep edge they take in its tail.", "The rest of the states lies in shells that aren't named, such as most elements' outer s, or in no orbital, as between the atoms. Most metals' empty p shells aren't projected on, so their neighbours' counts and shares take in part of that weight.", "The empty d shell of Ba is projected on for the shares, and not for the counts.", "The d shell of Ba is wide enough to take in part of the neighbours' states, so its weight at the Fermi level can be too high.", "These states are calculated without spin–orbit coupling, which would split Ba 5p."], "values": {"filled_shells": {"Ba 5p": {"electrons_per_atom": 6.0, "centre_eV": -13.4, "lower_mark_eV": -13.5, "upper_mark_eV": -13.0}, "Pd 4d": {"electrons_per_atom": 9.5, "centre_eV": -2.56, "lower_mark_eV": -4.2, "upper_mark_eV": -1.2}, "Ag 4d": {"electrons_per_atom": 9.8, "centre_eV": -4.63, "lower_mark_eV": -5.4, "upper_mark_eV": -2.9}, "Ge 4s": {"electrons_per_atom": 1.5, "centre_eV": -9.16, "lower_mark_eV": -9.7, "upper_mark_eV": -3.2}, "Ge 4p": {"electrons_per_atom": 2.8, "centre_eV": -3.47, "lower_mark_eV": -5.5, "upper_mark_eV": -0.7}}, "states_at_the_fermi_level_per_eV_per_atom": 0.34, "mean_states_per_eV_per_atom_in_ranges_from_the_fermi_level": {"−1.5 to 0 eV": 0.77, "−0.3 to 0 eV": 0.3, "0 to 0.3 eV": 0.35, "0 to 1.5 eV": 0.35}, "shares_at_the_fermi_level_percent": {"Pd 4d": 33, "Ge 4p": 18, "Ba 5d": 13, "Ag 4d": 1, "Ge 4s": 1, "the rest": 34}, "states_at_the_fermi_level_per_eV_per_atom_of_its_element": {"Ba 5d": 0.22, "Pd 4d": 0.19, "Ag 4d": 0.042, "Ge 4s": 0.041, "Ge 4p": 0.62}}, "structure": {"cell": {"a": 12.175, "b": 5.574, "c": 8.663, "beta": 130.9}, "sites": [["Ba", "4i", 0.262, 0, 0.8045], ["Pd", "4i", 0.2515, 0, 0.4027], ["Pd", "8j", 0.0145, 0.2454, 0.2843], ["Ag", "2a", 0, 0, 0], ["Ge", "2d", 0, 0.5, 0.5]], "relaxed_in": "r²SCAN", "starting_structure": "a calculated one from the Alexandria database"}, "ground_state": {"method": "r²SCAN", "program": "our DFT code", "energy_above_hull_meV_per_atom": 54, "magnetic_order": "none"}, "notes_on_the_results": {"notes": ["Within 1.5 eV of the Fermi level the density of states, per eV and atom and averaged over about 0.1 eV, is highest (2.26) at the lower end of that range. Within 1.5 eV of the Fermi level it is lowest (0.25) at −0.40 eV."]}, "run_times": {"this_property": ["Our DFT code, r²SCAN single point with density of states, 2 runs (10 atoms, 8×8×8 k-mesh, 14×14×14 k-mesh for the density of states): 59 to 81 s each on 16 vCPUs (AMD EPYC).", "Of these, the runs added for the analysis of the shells (methods run: r²SCAN) used 16 vCPU-minutes.", "Of these, the runs added for the analysis of the Fermi level (methods run: r²SCAN) used 22 vCPU-minutes.", "A calculation may also rest on runs that weren't added for it."]}}